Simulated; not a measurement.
{"material": "NbRh3", "structure_type": "space group P6_3/mmc", "space_group": "P6_3/mmc (194)", "method": "Plane-wave PAW DFT, on a perfect, fully ordered crystal. r²SCAN, PBEsol and RPBE each relaxed it at 0 K within its space group, and searched its primitive cell for a lower electronic or magnetic state. Each keeps its own lattice. The main method is r²SCAN, whose lattice and moments any further method takes, with no such search. Spin–orbit coupling is left out unless it's named. Each film or square line is a flawless single crystal at 295 K, with the bulk's bands, and with walls that are assumed to scatter every electron diffusely. Grain boundaries, liners, surface states and confinement are left out, so the narrowest widths only show that model's limit. It's solved in the relaxation-time approximation, in which each state takes the transport time of the nearest patch of the Fermi surface in the bulk's full Boltzmann solution for scattering by phonons. A mean is over 192 evenly spread orientations, as for long grains in series.", "lab_check": "This model passed its lab check on elemental metals' films. With diffuse faces the main method differed from 16 measured rises in resistivity of thin single-crystal films, of 6 elemental metals and nearly all from one laboratory, by 39% on average (12 too low), where our limit for passing is 50%, and gave about half of the one magnet's. It differed from 12 less certain values by a factor of 1.5 on average. An earlier study of this model missed a stricter limit on more films. Lines are unchecked. No compound has a firm check.", "conventional_cell_by_method": {"r²SCAN": {"a_A": 5.5035, "c_A": 4.4094}, "PBEsol": {"a_A": 5.4713, "c_A": 4.3879}, "RPBE": {"a_A": 5.5714, "c_A": 4.4607}}, "primitive_cell_in_r²SCAN": {"vectors_A": [[5.5035, 0.0, 0.0], [-2.7517, 4.7662, 0.0], [0.0, 0.0, 4.4094]], "fractional_sites": [["Nb", 0.3333, 0.6667, 0.25], ["Nb", 0.6667, 0.3333, 0.75], ["Rh", 0.8358, 0.6715, 0.25], ["Rh", 0.3285, 0.1642, 0.25], ["Rh", 0.8358, 0.1642, 0.25], ["Rh", 0.1642, 0.3285, 0.75], ["Rh", 0.6715, 0.8358, 0.75], ["Rh", 0.1642, 0.8358, 0.75]]}, "largest_difference_from_a_fuller_solution_on_the_Cartesian_axes_at_5_to_20_nm_percent": {"r²SCAN": 0.7, "PBEsol": 1.1, "RPBE": 0.9, "r²SCAN with spin–orbit coupling": 1.0}, "widths_nm": [2, 3, 4, 5, 7, 10, 15, 20, 30, 50], "mean_resistivity_uohm_cm": {"r²SCAN": {"bulk": 10.7, "film": [32.9, 26.2, 22.7, 20.5, 17.8, 15.7, 14.1, 13.2, 12.4, 11.7], "line": [58.7, 43.0, 35.1, 30.3, 24.7, 20.5, 17.2, 15.6, 13.9, 12.6]}, "PBEsol": {"bulk": 9.88, "film": [31.7, 25.1, 21.7, 19.5, 16.9, 14.8, 13.2, 12.3, 11.5, 10.8], "line": [57.5, 41.9, 34.0, 29.3, 23.8, 19.6, 16.3, 14.7, 13.0, 11.7]}, "RPBE": {"bulk": 12.0, "film": [34.9, 27.9, 24.3, 22.0, 19.3, 17.1, 15.4, 14.5, 13.7, 13.0], "line": [60.9, 44.9, 36.8, 31.9, 26.2, 22.0, 18.6, 16.9, 15.2, 13.9]}, "r²SCAN with spin–orbit coupling": {"bulk": 11.3, "film": [33.7, 27.0, 23.3, 21.1, 18.4, 16.3, 14.6, 13.7, 12.9, 12.2], "line": [59.7, 43.9, 35.8, 31.0, 25.3, 21.1, 17.7, 16.1, 14.4, 13.1]}}, "least_and_most_of_the_orientations_tried_in_r²SCAN_uohm_cm": {"film": {"5 nm": [15.0, 23.4], "10 nm": [12.8, 16.9], "20 nm": [11.6, 13.8]}, "line": {"5 nm": [19.0, 32.9], "10 nm": [15.0, 21.6], "20 nm": [12.8, 16.0]}}, "by_top_face_in_r²SCAN_uohm_cm": {"(0001), with the current along [11-20]": {"film": {"5 nm": 18.6, "10 nm": 15.2, "20 nm": 13.3}, "line": {"5 nm": 29.4, "10 nm": 20.4, "20 nm": 15.7}}, "(0001), with the current at right angles to [11-20]": {"film": {"5 nm": 18.6, "10 nm": 15.2, "20 nm": 13.3}, "line": {"5 nm": 28.1, "10 nm": 20.1, "20 nm": 15.7}}, "(10-10), with the current along [0001]": {"film": {"5 nm": 15.0, "10 nm": 12.8, "20 nm": 11.6}, "line": {"5 nm": 19.0, "10 nm": 15.0, "20 nm": 12.8}}, "(10-10), with the current at right angles to [0001]": {"film": {"5 nm": 21.6, "10 nm": 16.5, "20 nm": 13.8}, "line": {"5 nm": 29.5, "10 nm": 20.4, "20 nm": 15.7}}, "(11-20), with the current along [0001]": {"film": {"5 nm": 15.0, "10 nm": 12.8, "20 nm": 11.6}, "line": {"5 nm": 19.0, "10 nm": 15.0, "20 nm": 12.8}}, "(11-20), with the current at right angles to [0001]": {"film": {"5 nm": 21.2, "10 nm": 16.5, "20 nm": 13.8}, "line": {"5 nm": 28.1, "10 nm": 20.1, "20 nm": 15.7}}, "(10-11), with the current along [-12-10]": {"film": {"5 nm": 20.6, "10 nm": 16.0, "20 nm": 13.5}, "line": {"5 nm": 29.8, "10 nm": 20.6, "20 nm": 15.9}}, "(10-11), with the current at right angles to [-12-10]": {"film": {"5 nm": 23.3, "10 nm": 16.9, "20 nm": 13.6}, "line": {"5 nm": 32.4, "10 nm": 21.3, "20 nm": 15.7}}}, "mean_resistivity_of_a_10_nm_line": {"range_across_methods_as_percent_of_their_mean": 11.0, "over_copper's_in_the_same_functional": {"r²SCAN": 2.53, "PBEsol": 2.44, "RPBE": 2.53, "r²SCAN with spin–orbit coupling": 2.6}}, "mean_resistivity_of_a_5_nm_line": {"range_across_methods_as_percent_of_their_mean": 8.6, "over_copper's_in_the_same_functional": {"r²SCAN": 2.09, "PBEsol": 2.04, "RPBE": 2.07, "r²SCAN with spin–orbit coupling": 2.13}}, "run_times": ["r²SCAN relaxation of the crystal, with a search for lower electronic states, in the DFT code (8 atoms): 48 s on 32 vCPUs (AMD EPYC).", "PBEsol relaxation of the crystal, with a search for lower electronic states, in the DFT code (8 atoms): 43 s on 32 vCPUs (Intel Xeon).", "RPBE relaxation of the crystal, with a search for lower electronic states, in the DFT code (8 atoms): 53 s on 32 vCPUs (AMD EPYC).", "r²SCAN phonons and phonon-limited resistivity, in the DFT code (8 atoms): 1,176 s on 32 vCPUs (AMD EPYC).", "PBEsol phonons and phonon-limited resistivity, in the DFT code (8 atoms): 1,605 s on 32 vCPUs (AMD EPYC).", "RPBE phonons and phonon-limited resistivity, in the DFT code (8 atoms): 109 s on one H100.", "r²SCAN with spin–orbit coupling phonons and phonon-limited resistivity, in the DFT code (8 atoms): 9,359 s on 32 vCPUs (AMD EPYC 9755)."]}